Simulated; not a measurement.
{"title": "SiH₄(g) + H* → SiH₃* + H₂(g), at a surface Ge atom next to Si on H-covered Si(001)-2×1", "sort": "exchange with a surface group", "process": "epitaxy on Si from the vapour, or its doping, pretreatment or contamination", "equation": "SiH₄(g) + H* → SiH₃* + H₂(g)", "surface": "H-covered Si(001)-2×1: rows of dimers, eight to a cell. Each dangling bond bears H. The site is the two atoms of one dimer (Ge and Si), which each bear H. The step takes place at the first of those two atoms. In the equation, * marks a group on the surface.", "molecules": ["silane"], "series": [{"series": "exchange with a surface group, as the site's atoms change (reaction: SiH₄(g) + H* → SiH₃* + H₂(g); crystal: Si; face: (001)-2×1; cover of the other sites: H)", "what_changes": "the site's atoms", "here": "at a surface Ge atom next to Si"}, {"series": "exchange with a surface group, as the reaction changes (crystal: Si; face: (001)-2×1; cover of the other sites: H; at a surface Ge atom next to Si)", "what_changes": "the reaction", "here": "SiH₄(g) + H* → SiH₃* + H₂(g)"}], "method": {"slab": "The slab has 7 atomic layers, and was built at the bulk's r²SCAN+rVV10 lattice constants. Its lowest two layers are held, as is the underside's ending of H. The top's reconstruction and cover were chosen, and weren't tested against others. For this record DFT relaxed all but the 64 held atoms of the slab's 160 (GeSi₁₁₁H₄₈), in a periodic cell of 15.37 by 15.37 Å at 90° (2.36 nm²) that is 32.5 Å high.", "dft": "Plane-wave PAW DFT in our DFT code, with a cutoff of 510 eV (around which the plane waves fade out), the single k-point (0.25, 0.25), Gaussian smearing of 0.02 eV and a dipole correction. Each gas is one molecule in a box, at the same cutoff. Structures were converged on r²SCAN+rVV10's own forces, to 0.03 eV/Å unless a doubt says otherwise, by our optimiser, in which a learned potential only chooses the next point. Each energy is then a single point with a search for lower electronic states, magnetic ones included. The values in HSE06-D3(BJ), rev-vdW-DF2, RPBE and ωB97M-V are such single points on r²SCAN+rVV10's structures, and not those methods' own minima or saddles. RPBE has no dispersion term, so can put a state that dispersion binds, as it does a large adsorbed molecule, far too high.", "search": "Paths were searched with the potential PET-MAD (PET-MAD-S 1.6, learned from r²SCAN without spin), with D3(BJ) added. From 2 choices of reacting atoms it relaxed 112 poses with the bonds half made, tried to climb from 22 of them to saddles, and drove the bonds from 10 other starts, and found 13 paths, repeats included. The choices were of these sorts: the two bonds swap partners; the molecule's Si atom gives one of its own H atoms to the leaving group, and takes the surface's. 5 of the lowest paths were then tried in DFT. The record gives one that runs downhill from the gas if there is one, and otherwise the lowest, preferring those without side reactions. Each saddle has a negative curvature in DFT, and was followed down on both sides. A lower path, or another reaction altogether, may exist. Any barrier between the gas and the path's start wasn't searched for in DFT.", "clusters": "A value “on a cluster” is the slab's in ωB97M-V, plus the named method's less ωB97M-V's on H14GeSi4, which is cut from each structure around the reacting atoms, with H on its 8 cut bonds. A gas is its own cluster. Those runs are our DFT code's, all-electron and scalar-relativistic, with the functionals in x2c-TZVPPall with added diffuse functions, and with no counterpoise correction. CCSD(T) is on restricted Hartree–Fock orbitals, with a frozen core and frozen natural orbitals, in x2c-TZVPPall, and MP2 adds the step to x2c-QZVPPall with diffuse functions, without extrapolating. Whatever the cluster leaves out, such as most of a molecule's binding by dispersion, stays the hybrid's. As a test of the cut, the change from r²SCAN+rVV10 to ωB97M-V in the barrier differs by 0.02 eV between cluster and slab, or 1% of that value.", "zero_point_terms": "They are harmonic, from the vibrations of 11 atoms at and around the reacting bonds, with all the others held. Each is for r²SCAN+rVV10's own states, and needn't suit a method whose value is between others.", "warnings": "The optimiser's points go through the program's interface for dynamics, which can warn of a trajectory's energy whenever the search jumps to an unrelated structure. A real change of electronic state at a given structure shows against its single point, and is then listed as a doubt."}, "known_errors": ["This sort of step hasn't been checked against measurements. Where 17 of our saddles' energies from the gas were set against experiments, mostly for small molecules on silicon and metals, r²SCAN+rVV10 was off by 0.38 eV on average (70% of their mean size), and too low in 16. On the same structures the error was 0.30 eV (55%) in rev-vdW-DF2, 0.28 eV (51%) in RPBE.", "In 94 random steps of this kind, a second search with two to four times the tries found a path more than 0.1 eV lower, or one with no barrier, in 6, where barriers averaged 1.0 eV. Six slower ones hadn't ended, and neither search can find a mechanism that wasn't among its routes.", "On our structures, mostly of non-metals, VASP's single points repeated 133 of r²SCAN+rVV10's barriers to 0.008 eV on average (1% of their mean size), and 159 reaction energies to 0.012 eV (1%). A finer k-mesh moved such values by under 0.01 eV on average (under 1%), and by 0.17 eV at most.", "Energies are electronic ones, extrapolated to no smearing, with no zero-point, thermal or entropy terms and no spin–orbit coupling. They hold for this slab and coverage, and the slab's size wasn't varied for this case."], "reacting_bonds": {"site_and_mechanism": "the two bonds swap partners", "bonds_to_form": ["Si161–Ge11", "H162–H159"], "bonds_to_break": ["Si161–H162", "Ge11–H159"]}, "outcome": "One saddle was found on the path.", "values": [{"quantity": "barrier", "definition": "The energy of the saddle less that of the path's start.", "eV": {"r²SCAN+rVV10": 2.35, "CCSD(T) on a cluster": 2.74, "HSE06-D3(BJ)": 2.35, "rev-vdW-DF2": 2.28, "RPBE": 2.44, "ωB97M-V": 2.73}, "agreement": "The slab's 4 methods with dispersion span 0.45 eV, or 19% of r²SCAN+rVV10's value.", "zero_point_term_to_add_eV": {"r²SCAN+rVV10": -0.06}}, {"quantity": "saddle's energy from the gas", "definition": "The energy of the saddle less that of the reactants apart. It's negative where the saddle lies below the gas's level.", "eV": {"r²SCAN+rVV10": 2.16, "CCSD(T) on a cluster": 2.48, "HSE06-D3(BJ)": 2.05, "rev-vdW-DF2": 2.09, "RPBE": 2.63, "ωB97M-V": 2.46}, "agreement": "The slab's 4 methods with dispersion agree on the sign, and span 0.41 eV, or 19% of r²SCAN+rVV10's value. RPBE, without dispersion, has the same sign as r²SCAN+rVV10.", "zero_point_term_to_add_eV": {"r²SCAN+rVV10": -0.02}}, {"quantity": "reverse barrier", "definition": "The energy of the saddle less that of the path's end.", "eV": {"r²SCAN+rVV10": 2.48, "CCSD(T) on a cluster": 2.81, "HSE06-D3(BJ)": 2.49, "rev-vdW-DF2": 2.45, "RPBE": 2.69, "ωB97M-V": 2.75}, "agreement": "The slab's 4 methods with dispersion span 0.30 eV, or 12% of r²SCAN+rVV10's value.", "zero_point_term_to_add_eV": {"r²SCAN+rVV10": 0.02}}, {"quantity": "largest rise", "definition": "Each method's own largest rise from one state to a later one, between the reactants and the products, among the states that it calculated. In r²SCAN+rVV10 it's from the path's start to the saddle.", "eV": {"r²SCAN+rVV10": 2.35, "CCSD(T) on a cluster": 2.74, "HSE06-D3(BJ)": 2.35, "rev-vdW-DF2": 2.28, "RPBE": 2.63, "ωB97M-V": 2.73}, "agreement": "The slab's 4 methods with dispersion span 0.45 eV, or 19% of r²SCAN+rVV10's value.", "zero_point_term_to_add_eV": {"r²SCAN+rVV10": -0.06}}, {"quantity": "adsorption energy", "definition": "The energy of the path's start less that of the reactants apart. It's negative where the gas binds, before it reacts. Only places near the reacting sites were searched.", "eV": {"r²SCAN+rVV10": -0.19, "CCSD(T) on a cluster": -0.26, "HSE06-D3(BJ)": -0.29, "rev-vdW-DF2": -0.19, "RPBE": 0.18, "ωB97M-V": -0.27}, "agreement": "The slab's 4 methods with dispersion agree on the sign, and span 0.10 eV, or 53% of r²SCAN+rVV10's value. RPBE, without dispersion, has the opposite sign to r²SCAN+rVV10.", "zero_point_term_to_add_eV": {"r²SCAN+rVV10": 0.04}}, {"quantity": "reaction energy", "definition": "The energy of the products apart less that of the reactants apart. It's negative where the step releases energy. The surface after was relaxed from this path's end, and may not be in its lowest form.", "eV": {"r²SCAN+rVV10": -0.29, "CCSD(T) on a cluster": -0.28, "HSE06-D3(BJ)": -0.39, "rev-vdW-DF2": -0.33, "RPBE": -0.1, "ωB97M-V": -0.24}, "agreement": "The slab's 4 methods with dispersion agree on the sign, and span 0.15 eV, or 52% of r²SCAN+rVV10's value. RPBE, without dispersion, has the same sign as r²SCAN+rVV10.", "zero_point_term_to_add_eV": {"r²SCAN+rVV10": -0.09}}, {"quantity": "reaction energy before anything leaves", "definition": "The energy of the path's end less that of the reactants apart.", "eV": {"r²SCAN+rVV10": -0.31, "CCSD(T) on a cluster": -0.32, "HSE06-D3(BJ)": -0.44, "rev-vdW-DF2": -0.37, "RPBE": -0.06, "ωB97M-V": -0.29}, "agreement": "The slab's 4 methods with dispersion agree on the sign, and span 0.15 eV, or 48% of r²SCAN+rVV10's value. RPBE, without dispersion, has the same sign as r²SCAN+rVV10.", "zero_point_term_to_add_eV": {"r²SCAN+rVV10": -0.04}}, {"quantity": "desorption energy of what leaves", "definition": "The energy of the products apart less that of the path's end. It includes the surface's relaxation afterwards, and no barrier to it was searched for.", "eV": {"r²SCAN+rVV10": 0.03, "CCSD(T) on a cluster": 0.04, "HSE06-D3(BJ)": 0.05, "rev-vdW-DF2": 0.04, "RPBE": -0.04, "ωB97M-V": 0.05}, "agreement": "The slab's 4 methods with dispersion agree on the sign, and span 0.02 eV.", "zero_point_term_to_add_eV": {"r²SCAN+rVV10": -0.05}}], "rate_constants": {"about": "log₁₀ of rates in s⁻¹ over one saddle at one site, by harmonic transition-state theory. Each takes its method's energies, and r²SCAN+rVV10's quantum vibrations of the atoms that the zero-point terms cover, with those under 50 cm⁻¹ raised to that. The spread is that of the methods with dispersion. It isn't the whole error, since tunnelling, other paths, anharmonic motion and the other atoms' entropy are left out. None is given where a barrier is too low for the theory, or from a molecule that the method binds by under 3kT. They haven't been checked against measurements, and aren't rates of growth or etching.", "tables": [{"of": "From the gas over the saddle. It's for a free site and an ideal gas at 1 Torr, and holds while adsorbed molecules mostly desorb again. None is given where they would mostly fill the site.", "rates": [{"celsius": 400, "log10_per_second": {"r²SCAN+rVV10": -12.8, "CCSD(T) on a cluster": -15.2, "HSE06-D3(BJ)": -12.0, "rev-vdW-DF2": -12.2, "RPBE": -16.3, "ωB97M-V": -15.0}, "spread_in_decades": 3.2}, {"celsius": 600, "log10_per_second": {"r²SCAN+rVV10": -8.9, "CCSD(T) on a cluster": -10.8, "HSE06-D3(BJ)": -8.3, "rev-vdW-DF2": -8.5, "RPBE": -11.6, "ωB97M-V": -10.7}, "spread_in_decades": 2.5}, {"celsius": 800, "log10_per_second": {"r²SCAN+rVV10": -6.5, "CCSD(T) on a cluster": -8.0, "HSE06-D3(BJ)": -6.0, "rev-vdW-DF2": -6.1, "RPBE": -8.7, "ωB97M-V": -7.9}, "spread_in_decades": 2.0}, {"celsius": 1000, "log10_per_second": {"r²SCAN+rVV10": -4.8, "CCSD(T) on a cluster": -6.1, "HSE06-D3(BJ)": -4.4, "rev-vdW-DF2": -4.5, "RPBE": -6.6, "ωB97M-V": -6.0}, "spread_in_decades": 1.7}]}, {"of": "From the path's start over the saddle. The molecule can desorb instead, so this doesn't rank gases by how readily they react.", "rates": [{"celsius": 400, "log10_per_second": {"r²SCAN+rVV10": null, "CCSD(T) on a cluster": -8.0, "HSE06-D3(BJ)": -5.0, "rev-vdW-DF2": null, "RPBE": null, "ωB97M-V": -7.9}}, {"celsius": 600, "log10_per_second": {"r²SCAN+rVV10": null, "CCSD(T) on a cluster": null, "HSE06-D3(BJ)": -1.1, "rev-vdW-DF2": null, "RPBE": null, "ωB97M-V": null}}]}]}, "states": {"about": "All of these are r²SCAN+rVV10's, unless a key names another method. An atom's number is its place in the cell, and a bonded neighbour is any atom within about 1.3 times the sum of the covalent radii, which at a saddle can be a mere contact. Energies count from the surface before the step, with any arriving gas far away. An imaginary wavenumber is from DFT's curvature along a direction that the optimiser's model gave, so its size is a lower limit. Stiff vibrations are the harmonic ones above 1300 cm⁻¹, of the atoms around the reacting bonds alone. Bader's charges are left out where their basins were doubtful, and on a slab with covalent bonds between like atoms, where their signs can mislead. Löwdin's are on another scale, and are too positive by the electrons that their orbitals miss, as their mean shows. A slab's gap and edges are those of the whole thin slab at its k-points, surface states and underside included, so they aren't the material's own. Those points omit Γ, so they can overstate even the slab's gap, and serve only to compare states. Where a molecule has no bound empty level, its LUMO is a state of its box. The dipole is the whole cell's, and is positive where its positive end is on top.", "in_order": [{"state": "the surface before the step", "is": "a minimum", "lengths_Å": {"Ge11–H159": 1.54}, "stiff_vibrations_per_cm": [2064, 2160], "bonded_neighbours_Å": {"Ge11": "H159 1.54, Si23 2.39, Si27 2.39, Si12 2.45", "H159": "Ge11 1.54"}, "loewdin_charges_e": {"Ge11": 0.03, "H159": -0.01, "mean of all atoms": 0.04}, "gap_eV": {"r²SCAN+rVV10": 1.98, "HSE06-D3(BJ)": 2.44}, "band_edges_from_the_vacuum_eV": {"r²SCAN+rVV10": {"highest_filled": -5.37, "lowest_empty": -3.39}, "HSE06-D3(BJ)": {"highest_filled": -5.62, "lowest_empty": -3.18}}, "dipole_e_Å": 0.21}, {"state": "the arriving gas", "is": "a molecule of SiH₄", "lengths_Å": {"Si161–H162": 1.48}, "stiff_vibrations_per_cm": [2237, 2242, 2243, 2244], "bonded_neighbours_Å": {"Si161": "H164 1.48, H163 1.48, H162 1.48, H165 1.48", "H162": "Si161 1.48"}, "loewdin_charges_e": {"Si161": 0.56, "H162": -0.08, "mean of all atoms": 0.05}, "homo_lumo_gap_eV": {"r²SCAN+rVV10": 8.81, "HSE06-D3(BJ)": 9.0}}, {"state": "the path's start", "is": "a minimum", "energy_eV": -0.19, "lengths_Å": {"Si161–Ge11": 4.22, "H162–H159": 3.25, "Si161–H162": 1.48, "Ge11–H159": 1.54}, "stiff_vibrations_per_cm": [2069, 2160, 2216, 2229, 2234, 2238], "bonded_neighbours_Å": {"Ge11": "H159 1.54, Si23 2.39, Si27 2.39, Si12 2.44", "H159": "Ge11 1.54", "Si161": "H164 1.48, H163 1.48, H162 1.48, H165 1.48", "H162": "Si161 1.48"}, "loewdin_charges_e": {"Ge11": 0.03, "H159": -0.03, "Si161": 0.53, "H162": -0.07, "mean of all atoms": 0.04}, "gap_eV": {"r²SCAN+rVV10": 1.98, "HSE06-D3(BJ)": 2.44}, "dipole_e_Å": 0.21}, {"state": "the saddle", "is": "a saddle", "energy_eV": 2.16, "lengths_Å": {"Si161–Ge11": 2.74, "H162–H159": 1.1, "Si161–H162": 1.68, "Ge11–H159": 1.95}, "angles_deg": {"H162–Si161–Ge11": 83, "H159–Ge11–Si161": 37, "Si161–H162–H159": 69, "Ge11–H159–H162": 171}, "imaginary_wavenumber_per_cm": 1328, "stiff_vibrations_per_cm": [1513, 1677, 1951, 2155, 2198, 2229], "bonded_neighbours_Å": {"Ge11": "H159 1.95, Si23 2.40, Si27 2.40, Si12 2.46, Si161 2.74", "H159": "Si161 1.65, Ge11 1.95", "Si161": "H164 1.48, H163 1.48, H165 1.52, H159 1.65, H162 1.68, Ge11 2.74", "H162": "Si161 1.68"}, "loewdin_charges_e": {"Ge11": -0.14, "H159": 0.12, "Si161": 0.66, "H162": -0.08, "mean of all atoms": 0.04}, "gap_eV": {"r²SCAN+rVV10": 1.96, "HSE06-D3(BJ)": 2.41}, "dipole_e_Å": 0.3}, {"state": "the path's end", "is": "a minimum", "energy_eV": -0.31, "lengths_Å": {"Si161–Ge11": 2.38, "H162–H159": 0.74, "Si161–H162": 3.5, "Ge11–H159": 4.0}, "stiff_vibrations_per_cm": [2160, 2199, 2212, 2220, 4401], "bonded_neighbours_Å": {"Ge11": "Si161 2.38, Si23 2.40, Si27 2.40, Si12 2.45", "H159": "H162 0.74", "Si161": "H163 1.48, H164 1.49, H165 1.49, Ge11 2.38", "H162": "H159 0.74"}, "loewdin_charges_e": {"Ge11": -0.11, "H159": 0.02, "Si161": 0.43, "H162": 0.05, "mean of all atoms": 0.04}, "gap_eV": {"r²SCAN+rVV10": 1.98, "HSE06-D3(BJ)": 2.44}, "dipole_e_Å": 0.23}, {"state": "the surface after the step", "is": "a minimum", "lengths_Å": {"Si161–Ge11": 2.37}, "stiff_vibrations_per_cm": [2155, 2201, 2215, 2222], "bonded_neighbours_Å": {"Ge11": "Si161 2.37, Si27 2.40, Si23 2.40, Si12 2.45", "Si161": "H163 1.48, H164 1.48, H165 1.49, Ge11 2.37"}, "loewdin_charges_e": {"Ge11": -0.1, "Si161": 0.44, "mean of all atoms": 0.04}, "gap_eV": {"r²SCAN+rVV10": 1.98, "HSE06-D3(BJ)": 2.44}, "band_edges_from_the_vacuum_eV": {"r²SCAN+rVV10": {"highest_filled": -5.36, "lowest_empty": -3.38}, "HSE06-D3(BJ)": {"highest_filled": -5.61, "lowest_empty": -3.18}}, "dipole_e_Å": 0.22}, {"state": "the leaving gas", "is": "a molecule of H₂", "lengths_Å": {"H162–H159": 0.74}, "stiff_vibrations_per_cm": [4430], "bonded_neighbours_Å": {"H159": "H162 0.74", "H162": "H159 0.74"}, "loewdin_charges_e": {"H159": 0.04, "H162": 0.04, "mean of all atoms": 0.04}, "homo_lumo_gap_eV": {"r²SCAN+rVV10": 10.91, "HSE06-D3(BJ)": 11.49}}]}, "structures": {"about": "Positions in Å of the reacting groups and the atoms that hold them, with the vacuum along +z. The slab is periodic in its plane, so two bonded atoms may be printed a cell apart. The minima and saddles are r²SCAN+rVV10's.", "the path's start": "Ge11 8.42 7.69 15.02; Si12 10.86 7.69 14.99; Si23 7.80 5.74 13.78; Si27 7.80 9.63 13.77; H159 7.90 7.70 16.46; Si161 5.65 6.17 17.81; H162 6.75 5.47 18.52; H163 4.34 5.70 18.33; H164 5.77 7.63 18.04; H165 5.74 5.88 16.36", "the saddle": "Ge11 8.43 7.69 15.04; Si12 10.88 7.69 14.99; Si23 7.80 5.75 13.76; Si27 7.80 9.62 13.76; H159 7.92 7.67 16.92; Si161 6.28 7.67 16.74; H162 7.48 7.66 17.93; H163 5.77 6.40 17.31; H164 5.81 8.97 17.29; H165 5.74 7.67 15.32", "the path's end": "Ge11 8.39 7.69 15.04; Si12 10.84 7.69 14.99; Si23 7.79 5.75 13.77; Si27 7.80 9.63 13.75; H159 10.37 5.93 18.03; Si161 7.45 7.81 17.22; H162 10.00 5.91 18.68; H163 7.28 6.46 17.82; H164 8.32 8.63 18.11; H165 6.11 8.46 17.12"}, "run_times": ["relaxations with the learned potential PET-MAD and D3(BJ) (160 atoms): 20 s on 8 vCPUs (Intel Xeon).", "search for the step's paths with the learned potential PET-MAD and D3(BJ) (165 atoms): 4,112 s on 16 vCPUs (AMD EPYC).", "r²SCAN+rVV10 relaxation in our DFT code, with the learned potential PET-MAD choosing the steps, 5 runs (160 to 165 atoms): 60 to 115 s each on 16 vCPUs (AMD EPYC).", "r²SCAN+rVV10 single point in our DFT code, with a search for lower electronic states, 8 runs (160 to 165 atoms): 114 to 213 s each on 16 vCPUs (AMD EPYC).", "r²SCAN+rVV10 relaxation of a molecule in our DFT code, with the learned potential PET-MAD choosing the steps, 2 runs (2 to 5 atoms): 19 to 20 s each on 8 vCPUs (AMD EPYC).", "r²SCAN+rVV10 single point of a molecule in our DFT code, with a search for lower electronic states, 2 runs (2 to 5 atoms): 20 to 28 s each on 8 vCPUs (AMD EPYC).", "r²SCAN+rVV10 search for saddles and their ends in our DFT code, with the learned potential PET-MAD choosing the steps (165 atoms): 2,397 s on 16 vCPUs (AMD EPYC).", "rev-vdW-DF2 single point of a molecule in our DFT code, with a search for lower electronic states, 2 runs (2 to 5 atoms): 10 to 14 s each on 8 vCPUs (AMD EPYC).", "RPBE single point of a molecule in our DFT code, with a search for lower electronic states, 2 runs (2 to 5 atoms): 6 to 9 s each on 8 vCPUs (AMD EPYC).", "HSE06-D3(BJ) single point of a molecule in our DFT code, with a search for lower electronic states, 2 runs (2 to 5 atoms): 14 to 15 s each on 8 vCPUs (AMD EPYC).", "ωB97M-V single point of a molecule in our DFT code, with a search for lower electronic states, 2 runs (2 to 5 atoms): 31 to 37 s each on 8 vCPUs (AMD EPYC).", "rev-vdW-DF2 single point in our DFT code, with a search for lower electronic states (160 atoms): 105 s on 16 vCPUs (AMD EPYC).", "RPBE single point in our DFT code, with a search for lower electronic states (160 atoms): 85 s on 16 vCPUs (AMD EPYC).", "HSE06-D3(BJ) single point in our DFT code, with a search for lower electronic states (160 atoms): 27 s on one H200.", "ωB97M-V single point in our DFT code, with a search for lower electronic states (160 atoms): 88 s on one H200.", "rev-vdW-DF2 single points on 4 structures in our DFT code, with a search for lower electronic states (165 atoms): 410 s on 16 vCPUs (AMD EPYC).", "RPBE single points on 4 structures in our DFT code, with a search for lower electronic states (165 atoms): 328 s on 16 vCPUs (AMD EPYC).", "HSE06-D3(BJ) single points on 4 structures in our DFT code, with a search for lower electronic states (165 atoms): 81 s on one H200.", "ωB97M-V single points on 4 structures in our DFT code, with a search for lower electronic states (165 atoms): 397 s on one H200.", "r²SCAN+rVV10 force constants by finite differences in our DFT code, 5 runs (160 to 165 atoms): 761 to 1,398 s each on 16 vCPUs (AMD EPYC).", "r²SCAN+rVV10 force constants by finite differences in our DFT code, 2 runs (2 to 5 atoms): 28 to 48 s each on 8 vCPUs (AMD EPYC).", "single points of a molecule or a capped cluster in HSE06-D3(BJ), ωB97M-V, r²SCAN+rVV10, in a triple-zeta basis, in our DFT code, 7 runs (2 to 19 atoms): 3 to 18 s each on 8 vCPUs (AMD EPYC, Intel Xeon).", "CCSD(T) of a molecule or a capped cluster in a triple-zeta basis, with MP2 in a quadruple-zeta one, in our DFT code, 3 runs (2 to 14 atoms): 4 to 55 s each on 8 vCPUs (AMD EPYC).", "CCSD(T) of a molecule or a capped cluster in a triple-zeta basis, with MP2 in a quadruple-zeta one, in our DFT code, 4 runs (17 to 19 atoms): 49 to 66 s each on 16 vCPUs (AMD EPYC)."]}